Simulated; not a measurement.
{"series": "On the (111) face of a fluorite difluoride, a metal atom takes 2 hfac in exchange for the surface's halide", "what_changes": "the compound", "about": "These values are gathered from the members' own records, and the series may have further members that aren't given here. A pair of members is compared in the methods that have both. The methods disagree on it if two put it in opposite orders, each by more than any stated margin, and it's otherwise too close to tell if one is within that margin. Signs are counted likewise. A percentage is null where the mean size is within the margin. Agreement between methods doesn't show that they're right.", "quantities": [{"quantity": "the energy to take up the last ligand from its acid, in eV", "methods_and_checks": ["A model of a step in thermal atomic layer etching. Materials and reagents are varied systematically, so this pair needn't be a known or workable etch. Each value is the energy of its equation's right side less the left, so a large positive one is a very unfavourable step. What isn't in square brackets is a gas. Each gas is the one written molecule, though some would condense or form dimers, as those of Al and Ga do strongly. Plane-wave PAW DFT, with no zero-point terms. Learned potentials proposed the structures, r²SCAN+rVV10 converged them, and any other method is a single point on those. RPBE has no dispersion term, so can put a state that dispersion binds, as it does a large adsorbed molecule, far too high. This sort missed our check against the temperatures at which chlorosilanes and TiCl₄ begin to etch fluoride powders, which tests only an order. Over 17 cases, the energy of an atom's whole removal from one flat face in r²SCAN+rVV10 put 28 of 38 like pairs (74%) in the measured order, where the mark was 75% and chance gives 50%. Those cases rest on seven slabs, and no other ligand or sort of surface was tested. With two or more ligands on the atom, one search alone can miss a far lower form. "], "members": [{"member": "CaF₂", "note": "[Ca with 1 hfac] + Hhfac → [Ca with 2 hfac] + HF. With 1 hfac, a ligand is mainly bonded to a neighbouring Ca atom. hfac is hexafluoroacetylacetonate.", "r²SCAN+rVV10": -0.19, "HSE06-D3(BJ)": -0.06, "rev-vdW-DF2": 0.01, "RPBE": 1.12, "ωB97M-V": -0.18}, {"member": "CdF₂", "note": "[Cd with 1 hfac] + Hhfac → [Cd with 2 hfac] + HF. hfac is hexafluoroacetylacetonate.", "r²SCAN+rVV10": -0.39, "HSE06-D3(BJ)": -0.06, "rev-vdW-DF2": 0.03, "RPBE": 1.65, "ωB97M-V": -0.38}, {"member": "PbF₂", "note": "One of its states wasn't found as a sound minimum, though it may have one."}], "agreement": {"margin": 0.03, "all methods but RPBE": {"on_each_member's_sign": {"agree": 0, "disagree": 0, "too_close_to_tell": 2}, "on_each_pair's_order": {"agree": 0, "disagree": 0, "too_close_to_tell": 1}}, "all methods": {"on_each_member's_sign": {"agree": 0, "disagree": 2}, "on_each_pair's_order": {"agree": 0, "disagree": 1}}, "HSE06-D3(BJ) against r²SCAN+rVV10": {"on_each_member's_sign": {"agree": 2, "disagree": 0}, "on_each_pair's_order": {"agree": 0, "disagree": 0, "too_close_to_tell": 1}, "mean_difference": 0.23, "mean_absolute_difference_as_percent_of_the_mean_size": 79.3, "mean_absolute_difference_in_changes_between_members_as_percent_of_their_mean_size": 100.0}, "rev-vdW-DF2 against r²SCAN+rVV10": {"on_each_member's_sign": {"agree": 0, "disagree": 0, "too_close_to_tell": 2}, "on_each_pair's_order": {"agree": 0, "disagree": 0, "too_close_to_tell": 1}, "mean_difference": 0.31, "mean_absolute_difference_as_percent_of_the_mean_size": 106.9, "mean_absolute_difference_in_changes_between_members_as_percent_of_their_mean_size": 110.0}, "ωB97M-V against r²SCAN+rVV10": {"on_each_member's_sign": {"agree": 2, "disagree": 0}, "on_each_pair's_order": {"agree": 1, "disagree": 0}, "mean_difference": 0.01, "mean_absolute_difference_as_percent_of_the_mean_size": 3.4, "mean_absolute_difference_in_changes_between_members_as_percent_of_their_mean_size": 0.0}, "RPBE against r²SCAN+rVV10": {"on_each_member's_sign": {"agree": 0, "disagree": 2}, "on_each_pair's_order": {"agree": 0, "disagree": 1}, "mean_difference": 1.68, "mean_absolute_difference_as_percent_of_the_mean_size": 577.6, "mean_absolute_difference_in_changes_between_members_as_percent_of_their_mean_size": 365.0}}}, {"quantity": "the energy for the atom to leave with its ligands, in eV", "methods_and_checks": ["A model of a step in thermal atomic layer etching. Materials and reagents are varied systematically, so this pair needn't be a known or workable etch. Each value is the energy of its equation's right side less the left, so a large positive one is a very unfavourable step. What isn't in square brackets is a gas. Each gas is the one written molecule, though some would condense or form dimers, as those of Al and Ga do strongly. Plane-wave PAW DFT, with no zero-point terms. Learned potentials proposed the structures, r²SCAN+rVV10 converged them, and any other method is a single point on those. RPBE has no dispersion term, so can put a state that dispersion binds, as it does a large adsorbed molecule, far too high. This sort missed our check against the temperatures at which chlorosilanes and TiCl₄ begin to etch fluoride powders, which tests only an order. Over 17 cases, the energy of an atom's whole removal from one flat face in r²SCAN+rVV10 put 28 of 38 like pairs (74%) in the measured order, where the mark was 75% and chance gives 50%. Those cases rest on seven slabs, and no other ligand or sort of surface was tested. With two or more ligands on the atom, one search alone can miss a far lower form. "], "members": [{"member": "CaF₂", "note": "[Ca with 2 hfac] → [vacancy] + Ca(hfac)₂.", "r²SCAN+rVV10": 4.99, "HSE06-D3(BJ)": 4.66, "rev-vdW-DF2": 4.13, "RPBE": 1.2, "ωB97M-V": 4.95}, {"member": "CdF₂", "note": "[Cd with 2 hfac] → [vacancy] + Cd(hfac)₂.", "r²SCAN+rVV10": 4.1, "HSE06-D3(BJ)": 3.17, "rev-vdW-DF2": 2.77, "RPBE": -0.72, "ωB97M-V": 3.95}, {"member": "PbF₂", "note": "One of its states wasn't found as a sound minimum, though it may have one."}], "agreement": {"margin": 0.03, "all methods but RPBE": {"on_each_member's_sign": {"agree": 2, "disagree": 0}, "on_each_pair's_order": {"agree": 1, "disagree": 0}}, "all methods": {"on_each_member's_sign": {"agree": 1, "disagree": 1}, "on_each_pair's_order": {"agree": 1, "disagree": 0}}, "HSE06-D3(BJ) against r²SCAN+rVV10": {"on_each_member's_sign": {"agree": 2, "disagree": 0}, "on_each_pair's_order": {"agree": 1, "disagree": 0}, "mean_difference": -0.63, "mean_absolute_difference_as_percent_of_the_mean_size": 13.9, "mean_absolute_difference_in_changes_between_members_as_percent_of_their_mean_size": 67.4}, "rev-vdW-DF2 against r²SCAN+rVV10": {"on_each_member's_sign": {"agree": 2, "disagree": 0}, "on_each_pair's_order": {"agree": 1, "disagree": 0}, "mean_difference": -1.09, "mean_absolute_difference_as_percent_of_the_mean_size": 24.1, "mean_absolute_difference_in_changes_between_members_as_percent_of_their_mean_size": 52.8}, "ωB97M-V against r²SCAN+rVV10": {"on_each_member's_sign": {"agree": 2, "disagree": 0}, "on_each_pair's_order": {"agree": 1, "disagree": 0}, "mean_difference": -0.095, "mean_absolute_difference_as_percent_of_the_mean_size": 2.1, "mean_absolute_difference_in_changes_between_members_as_percent_of_their_mean_size": 12.4}, "RPBE against r²SCAN+rVV10": {"on_each_member's_sign": {"agree": 1, "disagree": 1}, "on_each_pair's_order": {"agree": 1, "disagree": 0}, "mean_difference": -4.3, "mean_absolute_difference_as_percent_of_the_mean_size": 94.7, "mean_absolute_difference_in_changes_between_members_as_percent_of_their_mean_size": 115.7}}}, {"quantity": "the energy of the whole removal from this site, in eV", "methods_and_checks": ["A model of a step in thermal atomic layer etching. Materials and reagents are varied systematically, so this pair needn't be a known or workable etch. Each value is the energy of its equation's right side less the left, so a large positive one is a very unfavourable step. What isn't in square brackets is a gas. Each gas is the one written molecule, though some would condense or form dimers, as those of Al and Ga do strongly. Plane-wave PAW DFT, with no zero-point terms. Learned potentials proposed the structures, r²SCAN+rVV10 converged them, and any other method is a single point on those. RPBE has no dispersion term, so can put a state that dispersion binds, as it does a large adsorbed molecule, far too high. This sort missed our check against the temperatures at which chlorosilanes and TiCl₄ begin to etch fluoride powders, which tests only an order. Over 17 cases, the energy of an atom's whole removal from one flat face in r²SCAN+rVV10 put 28 of 38 like pairs (74%) in the measured order, where the mark was 75% and chance gives 50%. Those cases rest on seven slabs, and no other ligand or sort of surface was tested. With two or more ligands on the atom, one search alone can miss a far lower form. "], "members": [{"member": "CaF₂", "note": "[surface] + 2 Hhfac → [vacancy] + Ca(hfac)₂ + 2 HF.", "r²SCAN+rVV10": 4.86, "HSE06-D3(BJ)": 4.69, "rev-vdW-DF2": 4.43, "RPBE": 3.4, "ωB97M-V": 4.86}, {"member": "CdF₂", "note": "[surface] + 2 Hhfac → [vacancy] + Cd(hfac)₂ + 2 HF.", "r²SCAN+rVV10": 3.61, "HSE06-D3(BJ)": 3.05, "rev-vdW-DF2": 2.92, "RPBE": 1.79, "ωB97M-V": 3.48}, {"member": "PbF₂", "note": "[surface] + 2 Hhfac → [vacancy] + Pb(hfac)₂ + 2 HF. With a first anionic ligand this site rebuilds locally, which in three cases gained only 0.1 to 0.2 eV in r²SCAN+rVV10. The other methods probably differ mostly over that, and not over the exchange. The vacancy rebuilds likewise. The whole face can rebuild to a lower form. Its own record lists a doubt.", "r²SCAN+rVV10": 2.01, "HSE06-D3(BJ)": 2.45, "rev-vdW-DF2": 2.68, "RPBE": 2.87, "ωB97M-V": 2.01}], "agreement": {"margin": 0.03, "all methods but RPBE": {"on_each_member's_sign": {"agree": 3, "disagree": 0}, "on_each_pair's_order": {"agree": 3, "disagree": 0}}, "all methods": {"on_each_member's_sign": {"agree": 3, "disagree": 0}, "on_each_pair's_order": {"agree": 2, "disagree": 1}}, "HSE06-D3(BJ) against r²SCAN+rVV10": {"on_each_member's_sign": {"agree": 3, "disagree": 0}, "on_each_pair's_order": {"agree": 3, "disagree": 0}, "mean_difference": -0.0967, "mean_absolute_difference_as_percent_of_the_mean_size": 11.2, "mean_absolute_difference_in_changes_between_members_as_percent_of_their_mean_size": 35.1}, "rev-vdW-DF2 against r²SCAN+rVV10": {"on_each_member's_sign": {"agree": 3, "disagree": 0}, "on_each_pair's_order": {"agree": 3, "disagree": 0}, "mean_difference": -0.15, "mean_absolute_difference_as_percent_of_the_mean_size": 17.1, "mean_absolute_difference_in_changes_between_members_as_percent_of_their_mean_size": 47.7}, "ωB97M-V against r²SCAN+rVV10": {"on_each_member's_sign": {"agree": 3, "disagree": 0}, "on_each_pair's_order": {"agree": 3, "disagree": 0}, "mean_difference": -0.0433, "mean_absolute_difference_as_percent_of_the_mean_size": 1.2, "mean_absolute_difference_in_changes_between_members_as_percent_of_their_mean_size": 4.6}, "RPBE against r²SCAN+rVV10": {"on_each_member's_sign": {"agree": 3, "disagree": 0}, "on_each_pair's_order": {"agree": 2, "disagree": 1}, "mean_difference": -0.807, "mean_absolute_difference_as_percent_of_the_mean_size": 39.5, "mean_absolute_difference_in_changes_between_members_as_percent_of_their_mean_size": 94.0}}}, {"quantity": "the energy of the whole removal from the bulk crystal, in eV", "methods_and_checks": ["A model of a step in thermal atomic layer etching. Materials and reagents are varied systematically, so this pair needn't be a known or workable etch. Each value is the energy of its equation's right side less the left, so a large positive one is a very unfavourable step. What isn't in square brackets is a gas. Each gas is the one written molecule, though some would condense or form dimers, as those of Al and Ga do strongly. Plane-wave PAW DFT, with no zero-point terms. Learned potentials proposed the structures, r²SCAN+rVV10 converged them, and any other method is a single point on those. RPBE has no dispersion term, so can put a state that dispersion binds, as it does a large adsorbed molecule, far too high. This sort missed our check against the temperatures at which chlorosilanes and TiCl₄ begin to etch fluoride powders, which tests only an order. Over 17 cases, the energy of an atom's whole removal from one flat face in r²SCAN+rVV10 put 28 of 38 like pairs (74%) in the measured order, where the mark was 75% and chance gives 50%. Those cases rest on seven slabs, and no other ligand or sort of surface was tested. With two or more ligands on the atom, one search alone can miss a far lower form. "], "members": [{"member": "CaF₂", "note": "[Ca's share of the crystal] + 2 Hhfac → Ca(hfac)₂ + 2 HF.", "r²SCAN+rVV10": 2.93, "HSE06-D3(BJ)": 2.81, "rev-vdW-DF2": 2.64, "RPBE": 1.85, "ωB97M-V": 2.8}, {"member": "CdF₂", "note": "[Cd's share of the crystal] + 2 Hhfac → Cd(hfac)₂ + 2 HF.", "r²SCAN+rVV10": 2.14, "HSE06-D3(BJ)": 1.78, "rev-vdW-DF2": 1.67, "RPBE": 0.88, "ωB97M-V": 1.97}, {"member": "PbF₂", "note": "[Pb's share of the crystal] + 2 Hhfac → Pb(hfac)₂ + 2 HF. Its own record lists a doubt.", "r²SCAN+rVV10": 1.75, "HSE06-D3(BJ)": 1.71, "rev-vdW-DF2": 1.66, "RPBE": 1.34, "ωB97M-V": 1.64}], "agreement": {"margin": 0.03, "all methods but RPBE": {"on_each_member's_sign": {"agree": 3, "disagree": 0}, "on_each_pair's_order": {"agree": 2, "disagree": 0, "too_close_to_tell": 1}}, "all methods": {"on_each_member's_sign": {"agree": 3, "disagree": 0}, "on_each_pair's_order": {"agree": 2, "disagree": 1}}, "HSE06-D3(BJ) against r²SCAN+rVV10": {"on_each_member's_sign": {"agree": 3, "disagree": 0}, "on_each_pair's_order": {"agree": 3, "disagree": 0}, "mean_difference": -0.173, "mean_absolute_difference_as_percent_of_the_mean_size": 7.6, "mean_absolute_difference_in_changes_between_members_as_percent_of_their_mean_size": 27.1}, "rev-vdW-DF2 against r²SCAN+rVV10": {"on_each_member's_sign": {"agree": 3, "disagree": 0}, "on_each_pair's_order": {"agree": 2, "disagree": 0, "too_close_to_tell": 1}, "mean_difference": -0.283, "mean_absolute_difference_as_percent_of_the_mean_size": 12.5, "mean_absolute_difference_in_changes_between_members_as_percent_of_their_mean_size": 32.2}, "ωB97M-V against r²SCAN+rVV10": {"on_each_member's_sign": {"agree": 3, "disagree": 0}, "on_each_pair's_order": {"agree": 3, "disagree": 0}, "mean_difference": -0.137, "mean_absolute_difference_as_percent_of_the_mean_size": 6.0, "mean_absolute_difference_in_changes_between_members_as_percent_of_their_mean_size": 5.1}, "RPBE against r²SCAN+rVV10": {"on_each_member's_sign": {"agree": 3, "disagree": 0}, "on_each_pair's_order": {"agree": 2, "disagree": 1}, "mean_difference": -0.917, "mean_absolute_difference_as_percent_of_the_mean_size": 40.3, "mean_absolute_difference_in_changes_between_members_as_percent_of_their_mean_size": 72.0}}}]}